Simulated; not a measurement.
{"series": "Ions by the loss of H from MH(SiH3), in the gas", "what_changes": "the central atom, M", "about": "These values are gathered from the members' own records, and the series may have further members that aren't given here. A pair of members is compared in the methods that have both. The methods disagree on it if two put it in opposite orders, each by more than any stated margin, and it's otherwise too close to tell if one is within that margin. Signs are counted likewise. A percentage is null where the mean size is within the margin. Agreement between methods doesn't show that they're right.", "quantities": [{"quantity": "the threshold at 0 K of dissociative attachment, with the electron on what is lost, in eV", "methods_and_checks": ["A threshold is the least energy that an electron has to bring for the parts at rest, with no barrier or resonance calculated, and a negative one means that the step gives out energy. Single points in PySCF, in a triple-zeta basis with diffuse functions (quadruple zeta for CCSD(T)), on ωB97X-D3(BJ) structures, with a shared spin–orbit shift and, unless the value is vertical, zero-point energy. A member may never have been made. Each ion has the lowest form that any start reached. Other isomers weren't searched for, and may lie lower. Thresholds of attachment aren't checked against measurements."], "members": [{"member": "e⁻ + ZnH(SiH3) → Zn(SiH3) + H⁻", "ωB97M-V": 2.49, "PBE0-D3(BJ)": 2.49, "r²SCAN-D4": 2.48, "B2GP-PLYP-D3(BJ)": 2.61, "CCSD(T)": 2.54}, {"member": "e⁻ + AlH(SiH3) → Al(SiH3) + H⁻", "ωB97M-V": 1.28, "PBE0-D3(BJ)": 1.62, "r²SCAN-D4": 1.74, "B2GP-PLYP-D3(BJ)": 1.63, "CCSD(T)": 1.41}, {"member": "e⁻ + SiH3SiH → Si(SiH3) + H⁻", "ωB97M-V": 2.47, "PBE0-D3(BJ)": 2.46, "r²SCAN-D4": 2.39, "B2GP-PLYP-D3(BJ)": 2.59, "CCSD(T)": 2.47}, {"member": "e⁻ + GeH(SiH3) → Ge(SiH3) + H⁻", "ωB97M-V": 2.11, "PBE0-D3(BJ)": 2.2, "r²SCAN-D4": 2.14, "B2GP-PLYP-D3(BJ)": 2.3, "CCSD(T)": 2.18}, {"member": "e⁻ + SnH(SiH3) → Sn(SiH3) + H⁻", "ωB97M-V": 1.79, "PBE0-D3(BJ)": 1.88, "r²SCAN-D4": 1.81, "B2GP-PLYP-D3(BJ)": 1.96, "CCSD(T)": 1.84}, {"member": "e⁻ + PH(SiH3) → P(SiH3) + H⁻", "ωB97M-V": 2.51, "PBE0-D3(BJ)": 2.59, "r²SCAN-D4": 2.54, "B2GP-PLYP-D3(BJ)": 2.66, "CCSD(T)": 2.5}, {"member": "e⁻ + AsH(SiH3) → As(SiH3) + H⁻", "ωB97M-V": 2.15, "PBE0-D3(BJ)": 2.28, "r²SCAN-D4": 2.24, "B2GP-PLYP-D3(BJ)": 2.33, "CCSD(T)": 2.17}, {"member": "e⁻ + SeH(SiH3) → Se(SiH3) + H⁻", "ωB97M-V": 2.45, "PBE0-D3(BJ)": 2.6, "r²SCAN-D4": 2.53, "B2GP-PLYP-D3(BJ)": 2.66, "CCSD(T)": 2.54}, {"member": "e⁻ + TeH(SiH3) → Te(SiH3) + H⁻", "ωB97M-V": 1.92, "PBE0-D3(BJ)": 2.07, "r²SCAN-D4": 1.99, "B2GP-PLYP-D3(BJ)": 2.12, "CCSD(T)": 1.99}], "agreement": {"margin": 0.05, "all methods": {"on_each_member's_sign": {"agree": 9, "disagree": 0}, "on_each_pair's_order": {"agree": 29, "disagree": 0, "too_close_to_tell": 7}}, "PBE0-D3(BJ) against ωB97M-V": {"on_each_member's_sign": {"agree": 9, "disagree": 0}, "on_each_pair's_order": {"agree": 29, "disagree": 0, "too_close_to_tell": 7}, "mean_difference": 0.113, "mean_absolute_difference_as_percent_of_the_mean_size": 5.4, "mean_absolute_difference_in_changes_between_members_as_percent_of_their_mean_size": 24.0}, "r²SCAN-D4 against ωB97M-V": {"on_each_member's_sign": {"agree": 9, "disagree": 0}, "on_each_pair's_order": {"agree": 29, "disagree": 0, "too_close_to_tell": 7}, "mean_difference": 0.0767, "mean_absolute_difference_as_percent_of_the_mean_size": 4.5, "mean_absolute_difference_in_changes_between_members_as_percent_of_their_mean_size": 31.0}, "B2GP-PLYP-D3(BJ) against ωB97M-V": {"on_each_member's_sign": {"agree": 9, "disagree": 0}, "on_each_pair's_order": {"agree": 29, "disagree": 0, "too_close_to_tell": 7}, "mean_difference": 0.188, "mean_absolute_difference_as_percent_of_the_mean_size": 8.8, "mean_absolute_difference_in_changes_between_members_as_percent_of_their_mean_size": 15.5}, "CCSD(T) against ωB97M-V": {"on_each_member's_sign": {"agree": 9, "disagree": 0}, "on_each_pair's_order": {"agree": 29, "disagree": 0, "too_close_to_tell": 7}, "mean_difference": 0.0522, "mean_absolute_difference_as_percent_of_the_mean_size": 2.6, "mean_absolute_difference_in_changes_between_members_as_percent_of_their_mean_size": 11.2}}}, {"quantity": "the threshold at 0 K of dissociative ionisation, in eV", "methods_and_checks": ["A threshold is the least energy that an electron has to bring for the parts at rest, with no barrier or resonance calculated, and a negative one means that the step gives out energy. Single points in PySCF, in a triple-zeta basis with diffuse functions (quadruple zeta for CCSD(T)), on ωB97X-D3(BJ) structures, with a shared spin–orbit shift and, unless the value is vertical, zero-point energy. A member may never have been made. Each ion has the lowest form that any start reached. Other isomers weren't searched for, and may lie lower. The check that follows covers only the members that are marked as within it. On 16 measured thresholds of dissociative ionisation (of halomethanes, three hydrides and three carbonyls), ωB97M-V is off by a mean of 0.25 eV (2.1%), which passes the limit of 3% that was set beforehand, as do its trends."], "members": [{"member": "e⁻ + ZnH(SiH3) → Zn(SiH3)⁺ + H + 2 e⁻", "ωB97M-V": 10.05, "PBE0-D3(BJ)": 9.97, "r²SCAN-D4": 10.2, "B2GP-PLYP-D3(BJ)": 9.9, "CCSD(T)": 10.09}, {"member": "e⁻ + AlH(SiH3) → Al(SiH3)⁺ + H + 2 e⁻", "ωB97M-V": 9.38, "PBE0-D3(BJ)": 9.5, "r²SCAN-D4": 9.65, "B2GP-PLYP-D3(BJ)": 9.4, "CCSD(T)": 9.59}, {"member": "e⁻ + SiH3SiH → Si(SiH3)⁺ + H + 2 e⁻", "ωB97M-V": 10.72, "PBE0-D3(BJ)": 10.81, "r²SCAN-D4": 10.95, "B2GP-PLYP-D3(BJ)": 10.7, "CCSD(T)": 10.84}, {"member": "e⁻ + GeH(SiH3) → Ge(SiH3)⁺ + H + 2 e⁻", "ωB97M-V": 10.32, "PBE0-D3(BJ)": 10.34, "r²SCAN-D4": 10.52, "B2GP-PLYP-D3(BJ)": 10.28, "CCSD(T)": 10.42}, {"member": "e⁻ + SnH(SiH3) → Sn(SiH3)⁺ + H + 2 e⁻", "ωB97M-V": 9.66, "PBE0-D3(BJ)": 9.63, "r²SCAN-D4": 9.77, "B2GP-PLYP-D3(BJ)": 9.56, "CCSD(T)": 9.7}, {"member": "e⁻ + PH(SiH3) → P(SiH3)⁺ (rearranged) + H + 2 e⁻", "note": "P(SiH3)⁺ has 1 stretched or broken Si–H bond (2.60 Å) and 1 new P–H contact at a bonding distance (1.42 Å). So this value isn't comparable with an intact ion's.", "ωB97M-V": 11.17, "PBE0-D3(BJ)": 11.21, "r²SCAN-D4": 11.31, "B2GP-PLYP-D3(BJ)": 11.15, "CCSD(T)": 11.31}, {"member": "e⁻ + AsH(SiH3) → As(SiH3)⁺ (rearranged) + H + 2 e⁻", "note": "As(SiH3)⁺ has 1 new As–H contact at a bonding distance (1.62 Å). So this value isn't comparable with an intact ion's.", "ωB97M-V": 11.14, "PBE0-D3(BJ)": 11.13, "r²SCAN-D4": 11.23, "B2GP-PLYP-D3(BJ)": 11.11, "CCSD(T)": 11.26}, {"member": "e⁻ + SeH(SiH3) → Se(SiH3)⁺ + H + 2 e⁻", "ωB97M-V": 12.3, "PBE0-D3(BJ)": 12.26, "r²SCAN-D4": 12.33, "B2GP-PLYP-D3(BJ)": 12.21, "CCSD(T)": 12.36}, {"member": "e⁻ + TeH(SiH3) → Te(SiH3)⁺ + H + 2 e⁻", "ωB97M-V": 11.21, "PBE0-D3(BJ)": 11.17, "r²SCAN-D4": 11.2, "B2GP-PLYP-D3(BJ)": 11.09, "CCSD(T)": 11.21}], "agreement": {"margin": 0.05, "all methods": {"on_each_member's_sign": {"agree": 9, "disagree": 0}, "on_each_pair's_order": {"agree": 33, "disagree": 0, "too_close_to_tell": 3}}, "PBE0-D3(BJ) against ωB97M-V": {"on_each_member's_sign": {"agree": 9, "disagree": 0}, "on_each_pair's_order": {"agree": 33, "disagree": 0, "too_close_to_tell": 3}, "mean_difference": 0.00778, "mean_absolute_difference_as_percent_of_the_mean_size": 0.5, "mean_absolute_difference_in_changes_between_members_as_percent_of_their_mean_size": 7.2}, "r²SCAN-D4 against ωB97M-V": {"on_each_member's_sign": {"agree": 9, "disagree": 0}, "on_each_pair's_order": {"agree": 33, "disagree": 0, "too_close_to_tell": 3}, "mean_difference": 0.134, "mean_absolute_difference_as_percent_of_the_mean_size": 1.3, "mean_absolute_difference_in_changes_between_members_as_percent_of_their_mean_size": 10.2}, "B2GP-PLYP-D3(BJ) against ωB97M-V": {"on_each_member's_sign": {"agree": 9, "disagree": 0}, "on_each_pair's_order": {"agree": 33, "disagree": 0, "too_close_to_tell": 3}, "mean_difference": -0.0611, "mean_absolute_difference_as_percent_of_the_mean_size": 0.6, "mean_absolute_difference_in_changes_between_members_as_percent_of_their_mean_size": 6.2}, "CCSD(T) against ωB97M-V": {"on_each_member's_sign": {"agree": 9, "disagree": 0}, "on_each_pair's_order": {"agree": 33, "disagree": 0, "too_close_to_tell": 3}, "mean_difference": 0.0922, "mean_absolute_difference_as_percent_of_the_mean_size": 0.9, "mean_absolute_difference_in_changes_between_members_as_percent_of_their_mean_size": 7.0}}}, {"quantity": "the threshold at 0 K of dissociative attachment, with the electron on what remains, in eV", "methods_and_checks": ["A threshold is the least energy that an electron has to bring for the parts at rest, with no barrier or resonance calculated, and a negative one means that the step gives out energy. Single points in PySCF, in a triple-zeta basis with diffuse functions (quadruple zeta for CCSD(T)), on ωB97X-D3(BJ) structures, with a shared spin–orbit shift and, unless the value is vertical, zero-point energy. A member may never have been made. Each ion has the lowest form that any start reached. Other isomers weren't searched for, and may lie lower. Thresholds of attachment aren't checked against measurements."], "members": [{"member": "e⁻ + ZnH(SiH3) → Zn(SiH3)⁻ + H", "ωB97M-V": 1.95, "PBE0-D3(BJ)": 1.82, "r²SCAN-D4": 1.95, "B2GP-PLYP-D3(BJ)": 1.91, "CCSD(T)": 1.94}, {"member": "e⁻ + AlH(SiH3) → Al(SiH3)⁻ + H", "ωB97M-V": 1.47, "PBE0-D3(BJ)": 1.38, "r²SCAN-D4": 1.48, "B2GP-PLYP-D3(BJ)": 1.51, "CCSD(T)": 1.43}, {"member": "e⁻ + SiH3SiH → Si(SiH3)⁻ + H", "ωB97M-V": 1.59, "PBE0-D3(BJ)": 1.2, "r²SCAN-D4": 1.11, "B2GP-PLYP-D3(BJ)": 1.43, "CCSD(T)": 1.44}, {"member": "e⁻ + GeH(SiH3) → Ge(SiH3)⁻ + H", "ωB97M-V": 1.31, "PBE0-D3(BJ)": 1.09, "r²SCAN-D4": 0.99, "B2GP-PLYP-D3(BJ)": 1.24, "CCSD(T)": 1.24}, {"member": "e⁻ + SnH(SiH3) → Sn(SiH3)⁻ + H", "ωB97M-V": 1.06, "PBE0-D3(BJ)": 0.87, "r²SCAN-D4": 0.79, "B2GP-PLYP-D3(BJ)": 0.99, "CCSD(T)": 0.98}, {"member": "e⁻ + PH(SiH3) → P(SiH3)⁻ + H", "ωB97M-V": 1.62, "PBE0-D3(BJ)": 1.57, "r²SCAN-D4": 1.57, "B2GP-PLYP-D3(BJ)": 1.62, "CCSD(T)": 1.59}, {"member": "e⁻ + AsH(SiH3) → As(SiH3)⁻ + H", "ωB97M-V": 1.35, "PBE0-D3(BJ)": 1.31, "r²SCAN-D4": 1.32, "B2GP-PLYP-D3(BJ)": 1.34, "CCSD(T)": 1.32}, {"member": "e⁻ + SeH(SiH3) → Se(SiH3)⁻ + H", "ωB97M-V": 0.62, "PBE0-D3(BJ)": 0.57, "r²SCAN-D4": 0.56, "B2GP-PLYP-D3(BJ)": 0.58, "CCSD(T)": 0.6}, {"member": "e⁻ + TeH(SiH3) → Te(SiH3)⁻ + H", "ωB97M-V": 0.36, "PBE0-D3(BJ)": 0.31, "r²SCAN-D4": 0.31, "B2GP-PLYP-D3(BJ)": 0.32, "CCSD(T)": 0.34}], "agreement": {"margin": 0.05, "all methods": {"on_each_member's_sign": {"agree": 9, "disagree": 0}, "on_each_pair's_order": {"agree": 32, "disagree": 2, "too_close_to_tell": 2}}, "PBE0-D3(BJ) against ωB97M-V": {"on_each_member's_sign": {"agree": 9, "disagree": 0}, "on_each_pair's_order": {"agree": 32, "disagree": 2, "too_close_to_tell": 2}, "mean_difference": -0.134, "mean_absolute_difference_as_percent_of_the_mean_size": 10.7, "mean_absolute_difference_in_changes_between_members_as_percent_of_their_mean_size": 21.5}, "r²SCAN-D4 against ωB97M-V": {"on_each_member's_sign": {"agree": 9, "disagree": 0}, "on_each_pair's_order": {"agree": 32, "disagree": 2, "too_close_to_tell": 2}, "mean_difference": -0.139, "mean_absolute_difference_as_percent_of_the_mean_size": 11.2, "mean_absolute_difference_in_changes_between_members_as_percent_of_their_mean_size": 32.2}, "B2GP-PLYP-D3(BJ) against ωB97M-V": {"on_each_member's_sign": {"agree": 9, "disagree": 0}, "on_each_pair's_order": {"agree": 33, "disagree": 1, "too_close_to_tell": 2}, "mean_difference": -0.0433, "mean_absolute_difference_as_percent_of_the_mean_size": 4.1, "mean_absolute_difference_in_changes_between_members_as_percent_of_their_mean_size": 10.7}, "CCSD(T) against ωB97M-V": {"on_each_member's_sign": {"agree": 9, "disagree": 0}, "on_each_pair's_order": {"agree": 33, "disagree": 0, "too_close_to_tell": 3}, "mean_difference": -0.05, "mean_absolute_difference_as_percent_of_the_mean_size": 4.0, "mean_absolute_difference_in_changes_between_members_as_percent_of_their_mean_size": 8.0}}}]}